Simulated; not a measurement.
{"material": "amorphous Ge₅₀Zn₄₀Al₁₀ oxide", "nominal_atomic_percent": {"Al": 3.92, "Ge": 19.61, "O": 60.78, "Zn": 15.69}, "how_its_cells_were_made": "The learned potential PET-MAD-S 1.6 cooled 6 melts of about 102 atoms (starting temperature 2900 to 3600 K) at 64 to 80 K/ps, with its pressure corrected to DFT's, to 45% of their starting temperature, and then to 300 K in a few ps. VASP, in r²SCAN+rVV10 without spin, then relaxed each glass's atoms and volume at 0 K. Springs kept the hot anions from pairing. So fast a quench leaves more disorder than a real glass has, and the composition may really crystallise or unmix.", "cell": "Number 4 of 6. One cell's values scatter about the glass's.", "atoms_in_the_cell": {"Al": 4, "Ge": 20, "O": 62, "Zn": 16}, "structure": {"method": "A learned potential's quench, last relaxed in r²SCAN+rVV10 by our DFT code.", "cubic_cell_side_angstrom": 10.756, "positions_angstrom": {"Al": [[1.11, 5.31, 1.93], [4.45, 3.11, 7.46], [0.62, 8.55, 1.36], [6.75, 2.95, 9.35]], "Ge": [[7.05, 0.36, 4.13], [5.58, 8.93, 7.16], [3.13, 6.44, 9.93], [6.46, 8.61, 0.85], [2.73, 0.06, 2.39], [10.07, 4.93, 10.13], [2.19, 5.11, 7.19], [0.35, 0.9, 5.89], [4.94, 8.88, 3.74], [2.82, 3.11, 3.9], [3.42, 9.37, 0.02], [0.38, 4.76, 4.6], [10.22, 0.24, 2.88], [6.02, 5.78, 8.42], [10.07, 2.02, 8.55], [6.55, 1.23, 6.98], [3.77, 4.34, 1.15], [8.11, 5.18, 4.05], [8.15, 7.7, 7.06], [0.2, 8.73, 6.26]], "O": [[2.73, 3.47, 7.58], [6.58, 5.01, 4.79], [10.48, 9.23, 2.74], [3.13, 1.4, 3.62], [7.71, 6.04, 7.38], [10.38, 2.19, 6.85], [4.31, 3.74, 4.52], [4.66, 5.68, 9.71], [10.73, 1.24, 4.22], [4.93, 1.73, 6.42], [9.66, 3.74, 8.82], [0.83, 1.82, 9.47], [1.98, 0.5, 6.39], [10.09, 10.27, 6.27], [9.4, 1.25, 1.65], [6.47, 1.46, 2.94], [8.93, 4.83, 0.68], [7.13, 10.11, 0.23], [7.12, 2.58, 0.22], [2.5, 3.94, 2.36], [9.4, 4.72, 5.19], [1.25, 8.62, 4.94], [3.95, 0.19, 1.09], [6.38, 10.42, 7.87], [6.23, 8.95, 2.58], [3.27, 10.54, 9.45], [5.34, 4.46, 1.82], [2.6, 8.06, 9.78], [1.48, 3.37, 4.97], [0.71, 4.36, 0.28], [3.21, 6.15, 6.27], [2.83, 5.86, 0.86], [8.5, 10.27, 3.62], [4.0, 9.38, 6.66], [9.26, 0.77, 9.43], [8.69, 8.63, 8.4], [9.52, 7.67, 5.89], [6.89, 8.41, 6.05], [4.84, 8.36, 0.24], [7.42, 7.22, 0.56], [5.64, 10.2, 4.76], [7.83, 3.93, 2.83], [10.69, 9.32, 10.72], [8.54, 6.72, 3.33], [10.65, 4.32, 2.88], [3.39, 3.11, 10.75], [3.38, 9.73, 3.66], [0.6, 5.29, 6.46], [4.46, 7.32, 4.29], [1.42, 5.96, 3.75], [6.94, 4.71, 9.48], [2.31, 9.09, 1.43], [5.29, 4.66, 7.24], [10.03, 6.27, 9.05], [0.24, 6.84, 1.35], [5.13, 2.39, 8.93], [1.1, 0.6, 1.91], [7.55, 2.25, 7.96], [1.98, 5.53, 8.92], [7.57, 1.17, 5.57], [5.69, 7.57, 8.29], [0.96, 8.56, 7.8]], "Zn": [[9.02, 6.7, 1.44], [3.69, 0.32, 5.4], [7.94, 10.18, 9.22], [2.45, 9.83, 7.84], [9.48, 5.06, 7.26], [0.06, 0.49, 0.01], [6.97, 4.56, 0.77], [9.09, 8.42, 3.97], [7.37, 1.02, 1.22], [9.42, 3.19, 1.96], [1.87, 3.43, 9.64], [2.52, 7.26, 4.75], [4.1, 1.39, 10.23], [10.47, 8.13, 9.26], [4.87, 5.56, 5.35], [5.98, 3.38, 3.48]]}}, "density": {"method": "The volume that VASP's r²SCAN+rVV10 gave after the learned potential's quench.", "known_error": "It was 4% from the measured density (root mean square) in 45 oxide glasses and dense films.", "g_per_cm3": 4.8}, "thermal_conductivity": {"method": "Calculated by the harmonic theory of Allen and Feldman, in r²SCAN+rVV10 without spin, by our plane-wave PAW DFT code. That relaxed the cell's atoms again at its volume, to 0.003 eV/Å, and found its force constants by perturbation theory, at 500 eV and Γ. They were interpolated to 4×4×4 wavevectors, with the long-ranged forces of the Born charges. A mode's diffusivity sums its couplings to the others by the heat flux, and we gave that sum's delta function a Gaussian's standard deviation of 1.1 meV, which is four spacings of the lower half of the modes. The modes have Bose–Einstein statistics, and the structure is frozen at every temperature. Anharmonicity, the long free paths of sound waves, any electrons' heat and a film's interfaces are left out.", "known_error": "It usually reads low, and it failed its check on films. For about 55 bulk oxide glasses at room temperature, it gave a median 0.8 of the measured value, and 0.65 to 1.1 for eight in ten. About a quarter of those were measured as diffusivities, which we multiplied by our own heat capacities. For 19 oxide and nitride films the median was 0.8 too, but that range was 0.5 to 1.6, and it predicted the changes between one laboratory's films no better than assuming none. In–Zn and In–Ga–Zn oxides read 0.45 to 0.75, and no oxide of Hf or Zr could be checked. Other temperatures are nearly unchecked, and the cold values can be much lower still, as Si₃N₄'s was at 100 K.", "at_300_k_w_per_m_k": 0.75, "along_x_y_and_z_at_300_k_w_per_m_k": [0.754, 0.733, 0.762], "by_temperature_w_per_m_k": {"100 K": 0.439, "150 K": 0.571, "200 K": 0.654, "250 K": 0.71, "300 K": 0.75, "400 K": 0.801, "500 K": 0.83, "600 K": 0.848}}, "dielectric_response": {"method": "Perturbation theory in r²SCAN+rVV10 by our DFT code, on a shifted 2×2×2 mesh, with the ions' part from the harmonic modes at Γ. One soft mode can dominate that part in a cell.", "known_error": "These weren't themselves checked against measurements. In 356 oxide cells both constants were a median 2% above those of a method in VASP, whose static constant erred by about 25% against measured oxides. That one was 1.6 to 1.8 times too high for five of nine films with much La or Zr, and only 0.4 to 0.6 of the four highest measured constants, those of Nb₂O₅, SrTa₂O₆, LaLuO₃ and a bismuth borate.", "electronic_dielectric_constant": 3.39, "static_dielectric_constant": 9.57, "mean_born_charges_e": {"Al": 2.82, "Ge": 3.39, "O": -1.85, "Zn": 2.22}}, "run_times": ["r²SCAN+rVV10 relaxation, perturbation theory with a field and Allen–Feldman sums in our DFT code (102 atoms): 570 s on 16 vCPUs (AMD EPYC)."]}